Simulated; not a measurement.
{"formula": "VNiGe", "space_group": "P2_1/m", "property": "relaxed structure and formation energy", "method": {"name": "r²SCAN", "program": "dft", "known_error": "On magnetic metals in our tests, it missed measured formation enthalpies by 0.08 eV per atom and volumes by 2% on average. Its competing phases and elements may have used any of our builds. Put on one zero, their energies agreed within 0.13 meV per atom in nine of ten, but about one magnetic run in fifty ended in another state."}, "notes": ["A learned potential took the relaxation's first steps, and DFT finished it. No distortion of lower symmetry was looked for, except any that an order of spins or orbitals brings, so the crystal may be unstable against one.", "The hull is built from a list of measured and predicted phases of these elements, in the same method. Most of those were relaxed by a learned potential and then loosely by DFT, which in a few left the potential's cell as it was.", "In our tests the cohesive energies of 22 transition metals missed by 0.4 eV per atom on average, and a compound carries its elements' errors in proportion.", "The states at the Fermi level are averaged over about 0.1 eV.", "A label such as V1 counts that element's sites, in the structure's order.", "The formation energy is relative to bcc V, ferromagnetic fcc Ni and diamond Ge.", "r²SCAN can give a metal moments that are too large, or that the real one lacks, and can choose the wrong order.", "r²SCAN's large moments on V made several metals' volumes over 5% too large in our tests."], "caution": "Some of these results are doubtful; see the notes after them.", "structure": {"cell": {"a": 6.1, "b": 3.72, "c": 10.425, "beta": 90.01}, "sites": [["V", "2e", 0.0195, 0.25, 0.2094], ["V", "2e", 0.5292, 0.25, 0.1246], ["V", "2e", 0.6632, 0.25, 0.4179], ["Ni", "2e", 0.0026, 0.25, 0.5884], ["Ni", "2e", 0.1434, 0.25, 0.9624], ["Ni", "2e", 0.6383, 0.25, 0.702], ["Ge", "2e", 0.247, 0.25, 0.4145], ["Ge", "2e", 0.2674, 0.25, 0.7494], ["Ge", "2e", 0.7603, 0.25, 0.9159]], "relaxed_in": "r²SCAN", "before_relaxation": {"source": "a calculated one from the Alexandria database", "space_group": "P2_1/m", "cell": {"a": 6.144, "b": 3.665, "c": 10.548, "beta": 90.63}, "sites": [["V", "2e", 0.026, 0.25, 0.2096], ["V", "2e", 0.5292, 0.25, 0.1162], ["V", "2e", 0.6604, 0.25, 0.4178], ["Ni", "2e", 0.0027, 0.25, 0.5882], ["Ni", "2e", 0.1451, 0.25, 0.9594], ["Ni", "2e", 0.6342, 0.25, 0.7024], ["Ge", "2e", 0.2483, 0.25, 0.4165], ["Ge", "2e", 0.267, 0.25, 0.7504], ["Ge", "2e", 0.7594, 0.25, 0.9137]]}}, "values": {"formation_energy_eV_per_atom": -0.382, "energy_above_hull_meV_per_atom": 16, "cohesive_energy_eV_per_atom": 4.78, "band_gap_eV": 0.0, "states_at_fermi_level_per_eV_per_atom": 0.59, "unenhanced_sommerfeld_coefficient_mJ_per_K2_per_mol_of_atoms": 1.39, "density_g_per_cm3": 7.68, "volume_Å3_per_atom": 13.14, "magnetic_order": "antiferromagnetic", "kind_of_order_is_decided_in_this_method": true, "net_moment_μB_per_formula_unit": 0.0, "dimensions_of_bonding": 3, "is_polar": false, "nearest_neighbours_Å": {"Ni–Ge": 2.32, "V–Ge": 2.54}, "neighbours": {"V1": "5 Ge (1 at 2.55, 2 at 2.59 and 2 at 2.64 Å), 7 Ni at 2.68 to 2.94 Å and 3 V (1 at 3.07, 1 at 3.12 and 1 at 3.23 Å)", "V2": "5 Ge (3 at 2.59 and 2 at 2.60 Å), 5 Ni (2 at 2.79, 2 at 2.88 and 1 at 2.90 Å) and 5 V at 3.12 to 3.23 Å", "V3": "5 Ge (1 at 2.54, 2 at 2.58 and 2 at 2.61 Å), 6 Ni at 2.73 to 2.97 Å and 4 V (1 at 3.07, 1 at 3.16 and 2 at 3.22 Å)", "Ni1": "4 Ge (1 at 2.33, 1 at 2.35 and 2 at 2.40 Å), 3 Ni (1 at 2.52 and 2 at 2.62 Å) and 5 V (1 at 2.73, 2 at 2.76 and 2 at 2.81 Å) [distorted cuboctahedron]", "Ni2": "4 Ge (2 at 2.33, 1 at 2.35 and 1 at 2.39 Å), 2 Ni at 2.67 Å and 6 V at 2.68 to 2.90 Å [distorted cuboctahedron]", "Ni3": "4 Ge (1 at 2.32, 2 at 2.33 and 1 at 2.35 Å), 1 Ni at 2.52 Å and 7 V at 2.79 to 2.97 Å", "Ge1": "5 Ni (2 at 2.33, 1 at 2.35 and 2 at 2.40 Å) and 4 V (1 at 2.54, 1 at 2.55 and 2 at 2.61 Å)", "Ge2": "3 Ni (1 at 2.32, 1 at 2.33 and 1 at 2.35 Å) and 6 V (2 at 2.58 and 4 at 2.59 Å)", "Ge3": "4 Ni (2 at 2.33, 1 at 2.35 and 1 at 2.39 Å) and 5 V (1 at 2.59, 2 at 2.60 and 2 at 2.64 Å)"}, "shortest_distances_of_other_pairs_Å": {"Ge–Ge": 3.47}, "lowest_mixture_of_other_formulas": [{"formula": "V5Ge3", "space_group": "I4/mcm", "share_of_atoms": 0.533, "formation_energy_eV_per_atom": -0.422, "structure_is_from": "the Materials Project"}, {"formula": "Ni3Ge", "space_group": "Pm-3m", "share_of_atoms": 0.333, "formation_energy_eV_per_atom": -0.244, "structure_is_from": "the Materials Project"}, {"formula": "Ni5Ge3", "space_group": "C2/c", "share_of_atoms": 0.133, "formation_energy_eV_per_atom": -0.27, "structure_is_from": "the Materials Project"}], "energy_above_that_mixture_meV_per_atom": -40}, "notes_on_the_results": {"notes": ["The crystal lies 16 meV per atom above another structure of this formula, one from the Materials Project in space group Pnma. That structure has a formation energy of −0.398 eV per atom and 13.2 Å³ per atom, and is listed with 12 atoms in its primitive cell. On its own mesh of k-points, that structure's gap is zero in r²SCAN. The Materials Project or the COD lists a sample in that space group.", "In its magnetic order, a distortion shifts atoms by up to 0.03 Å, which is averaged out in the structure that is given."]}, "run_times": {"relaxation_and_ground_state": ["The learned potential PET-OMat, first guess at the structure, which DFT may not use (18 atoms): 8 s on 4 vCPUs (Intel Xeon).", "r²SCAN single point (18 atoms, 40 k-points, spin-polarised): 54 s on 4 vCPUs (Intel Xeon).", "r²SCAN single point, 57 runs: from 8 s (18 atoms, 144 k-points, light settings) to 3.5 min (36 atoms, 192 k-points, spin-polarised) on 16 vCPUs (Intel Xeon), summing to 52 min.", "r²SCAN relaxation, 6 runs (spin-polarised): from 53 s (18 atoms, 162 k-points, 5 steps) to 3.8 min (36 atoms, 80 k-points, 7 steps) on 16 vCPUs (Intel Xeon), summing to 11 min.", "r²SCAN single point with band energies, 2 runs (36 atoms, 192 k-points, bands at 128 k-points, spin-polarised): 4.9 to 5.2 min each on 16 vCPUs (Intel Xeon).", "Together these used 20 vCPU-hours."]}}